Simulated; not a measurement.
{"formula": "Sr2Pd6P", "space_group": "C2/m", "property": "plasma frequency and Fermi velocity", "method": {"name": "r²SCAN", "program": "The DFT code and BoltzTraP2 26.3.1", "known_error": "In our tests on 28 metals, its plasma frequencies missed the measured ones by 13% in the median and were mostly too high, most of all in the magnets Fe and FeSn, at 1.7 and 2.6 times the measured."}, "notes": ["BoltzTraP2 interpolated the bands from 889 irreducible k-points. The sums over the Fermi surface are at 300 K, without spin–orbit coupling. The plasma frequency is Drude's, unscreened. All electrons are taken to have one mean free path λ, which isn't calculated. Correlations that make electrons heavier are left out."], "structure": {"cell": {"a": 10.163, "b": 5.791, "c": 5.899, "beta": 106.37}, "sites": [["Sr", "4i", 0.3674, 0, 0.1822], ["Pd", "4i", 0.1161, 0, 0.7028], ["Pd", "8j", 0.1392, 0.249, 0.3001], ["P", "2a", 0, 0, 0]], "relaxed_in": "r²SCAN", "starting_structure": "a calculated one from the Alexandria database"}, "values": {"plasma_frequency_eV": 3.68, "rms_fermi_velocity_1e5_m_per_s": 4.54, "resistivity_times_mean_free_path_1e-16_ohm_m2": 18.3, "lowest_plasma_frequency_eV": 3.15, "highest_plasma_frequency_eV": 4.54, "resistivity_times_mean_free_path_along_best_axis_1e-16_ohm_m2": 12.7, "resistivity_times_mean_free_path_along_worst_axis_1e-16_ohm_m2": 24.4}, "ground_state": {"method": "r²SCAN", "program": "dft", "energy_above_hull_meV_per_atom": 79, "magnetic_order": "none"}, "notes_on_the_results": {"notes": ["The plasma frequency is 4.54 eV at 24° from [101], 3.18 at 6° from [10−1] and 3.15 along b, with a root mean square of 3.68. On their own k-mesh, these sums have 0.47 states per eV and atom at the Fermi level.", "The resistivity times λ is 12.7 × 10⁻¹⁶ Ω m² at 28° from [101], 22.7 at 3° from [10−1] and 24.4 along b, with a harmonic mean of 18.3."]}, "run_times": {"this_property": ["r²SCAN single point with band energies, 5 runs (9 atoms, 288 k-points): from 7 s (bands at 129 k-points) to 32 s (bands at 889 k-points) on 16 vCPUs, summing to 93 s.", "BoltzTraP2, band interpolation and Boltzmann transport, 3 runs (9 atoms, 4 bands): from 3 s (129 irreducible k-points) to 10 s (889 irreducible k-points) on 4 vCPUs (AMD EPYC), summing to 19 s.", "Together these used 26 vCPU-minutes."]}}